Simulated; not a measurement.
{"formula": "V4Mo2O13", "space_group": "P1", "property": "orbital make-up of the electronic states", "method": {"name": "r²SCAN+U (U = 1 eV on V and 2.7 eV on Mo), with Löwdin's projections of the states", "program": "our DFT code", "known_error": "In our tests on eleven compounds of Cr to Ni, VASP's U, which acts on other orbitals than our DFT code's, gave the d states 1 to 9 points more of the valence edge, in one made the lowest empty state another band's, and moved the d states' centre up by up to 0.4 eV and the anion's p down by up to 0.6 in the five where those were compared, while another choice of orbitals often changes a share by 10 to 60% of itself."}, "notes": ["Our DFT code projects the states on free atoms' orbitals, made orthogonal by Löwdin's method, and our own script averages over energy, so counts and shares are approximate.", "A shell's centre is the mean energy of the middle 80% of its filled states, over all its element's atoms, and its marks are the means around their 10% and 90% points. Its count includes its share of the bonds, so a formally empty shell has one too.", "What a shell has below the lowest energy that is counted, as in the 2s bands of N, O and F, is left out, so its count can be short.", "Energies are from the valence-band top, and states are counted down to −12 eV. A shell may have gaps between its marks, so its centre is a mean and needn't be a level. Weight in a distant band can pull a mark far out, and the centre too.", "The U lowers the filled states of the shell that it acts on and raises the empty ones, so these figures depend on its size.", "The shares of the highest filled and the lowest empty state are means over any states that are degenerate with them. Those within 0.3 eV can differ, since a flatter band nearby can outweigh that state.", "The rest of the states lies in shells that aren't named, such as most elements' outer s, or in no orbital, as between the atoms. Most metals' empty p shells aren't projected on, so their neighbours' counts and shares take in part of that weight.", "The remaining notes are on the crystal's structure and ground state.", "In our tests on oxides, the gap in r²SCAN with a U missed measured ones by 0.5 eV on average, and was about as often too wide as too narrow.", "r²SCAN+U can choose the wrong magnetic order, or give one to a crystal that really has none."], "caution": "The crystal's structure or ground state is in some doubt; see the notes after the results.", "values": {"filled_shells": {"V 3d": {"electrons_per_atom": 3.1, "centre_eV": -3.44, "lower_mark_eV": -6.6, "upper_mark_eV": -0.4}, "Mo 4d": {"electrons_per_atom": 3.4, "centre_eV": -7.0, "lower_mark_eV": -7.9, "upper_mark_eV": -4.4}, "O 2p": {"electrons_per_atom": 4.8, "centre_eV": -5.02, "lower_mark_eV": -7.4, "upper_mark_eV": -3.0}}, "shares_within_0.3_eV_of_the_valence_band_top_percent": {"V 3d": 69, "O 2p": 25, "Mo 4d": 4, "the rest": 2}, "shares_within_0.3_eV_of_the_conduction_band_bottom_percent": {"V 3d": 46, "Mo 4d": 25, "O 2p": 25, "the rest": 4}, "shares_of_the_highest_filled_state_percent": {"V 3d": 68, "O 2p": 28, "Mo 4d": 2, "the rest": 3}, "shares_of_the_lowest_empty_state_percent": {"Mo 4d": 36, "V 3d": 34, "O 2p": 25, "the rest": 5}, "other_spins_edge_below_the_valence_band_top_eV": 2.43, "other_spins_edge_above_the_conduction_band_bottom_eV": 0.27, "top_and_bottom_have_opposite_spins": false}, "structure": {"cell": {"a": 5.064, "b": 5.226, "c": 9.137, "alpha": 99.43, "beta": 89.63, "gamma": 98.81}, "sites": [["V", "1a", 0, 0, 0], ["V", "1a", 0.1394, 0.7737, 0.6768], ["V", "1a", 0.5086, 0.2395, 0.2517], ["V", "1a", 0.7331, 0.1103, 0.6195], ["Mo", "1a", 0.0408, 0.718, 0.3205], ["Mo", "1a", 0.4609, 0.5124, 0.9103], ["O", "1a", 0.0115, 0.912, 0.5005], ["O", "1a", 0.2089, 0.4558, 0.3297], ["O", "1a", 0.2061, 0.9255, 0.1949], ["O", "1a", 0.2867, 0.321, 0.0391], ["O", "1a", 0.2827, 0.778, 0.8833], ["O", "1a", 0.4775, 0.3031, 0.7445], ["O", "1a", 0.4722, 0.8203, 0.6048], ["O", "1a", 0.602, 0.1795, 0.4139], ["O", "1a", 0.7123, 0.597, 0.2584], ["O", "1a", 0.7369, 0.122, 0.1122], ["O", "1a", 0.7894, 0.6347, 0.9693], ["O", "1a", 0.9353, 0.0217, 0.7832], ["O", "1a", 0.9712, 0.4698, 0.6383]], "relaxed_in": "r²SCAN+U (U = 1 eV on V and 2.7 eV on Mo)", "starting_structure": "a calculated one from the Open Quantum Materials Database"}, "ground_state": {"method": "r²SCAN+U", "program": "our DFT code", "energy_above_hull_meV_per_atom": 101, "magnetic_order": "ferromagnetic", "kind_of_order_is_decided_in_this_method": false}, "notes_on_the_results": {"notes": ["The remaining notes are on the crystal's structure and ground state.", "The magnetic order is undecided, since the lowest states are too close to rank with confidence.", "The gap depends on the order: in r²SCAN+U and on the same k-points, another state, with opposed spins and no net moment, has a gap that is 0.16 eV wider.", "The electrons with a U may settle in several states, and this is the lowest that a search found in this cell."]}, "run_times": {"this_property": ["Our DFT code, r²SCAN+U single point with density of states (19 atoms, 144 k-points, 726-point k-mesh for the density of states, spin-polarised): 3.1 min on 16 vCPUs (AMD EPYC)."]}}